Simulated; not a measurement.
{"formula": "Cs4NpBr7", "space_group": "C2/m", "property": "refractive index and optical absorption", "method": {"name": "r²SCAN+rVV10 by independent particles, moved to HSE06's gap, without excitons, local fields, phonons or spin–orbit coupling", "program": "dft", "known_error": "We have no test on magnets, and in our tests on 54 other crystals with direct gaps over 1.2 eV, it missed the refractive index measured below the gap by 3% on average."}, "notes": ["In a magnet one shift for all transitions is crude, and those within an ion's own shell, which colour many such crystals, are missing. With Np, spin–orbit coupling could lower the edge by anything from almost nothing to about 1.2 eV, and no value from this spectrum is corrected for that. If p, d or f levels of Np form a band edge, spin–orbit coupling mixes them, which can brighten a weak or forbidden transition, though not one that parity forbids, and can shrink the spread between polarisations. r²SCAN+rVV10 misplaces the f levels of Np, so the transitions from or to them are unreliable.", "Spin–orbit coupling, which is left out, splits a partly filled f shell, and may change the gap and this spectrum markedly.", "The onsets share the error of HSE06's gap. We have no test on such magnets, and in our tests on four magnetic dioxides of actinides HSE06 missed the measured gap by 0.3 eV on average.", "Coordinates of k are in the reciprocal axes of the conventional cell.", "The remaining notes are on the crystal's structure and ground state.", "A partly filled 5f shell has several states in r²SCAN, and a calculation can end in one that is up to 0.1 eV per atom above the lowest, with another gap and another ranking of the magnetic orders.", "The ground state's moments on neptunium are the spins alone, without the orbital moments that spin–orbit coupling brings. The real moments on neptunium, and their order, may be quite different, or they may vanish.", "r²SCAN puts the filled 5f levels of neptunium too high and the empty ones too low, so the real gap may be much wider than r²SCAN's, as it was by 1.5 to 2 eV in our tests of three dioxides.", "With spin–orbit coupling a gap in r²SCAN+rVV10 is usually too narrow, so it needn't be nearer the real one than the gap without.", "r²SCAN+rVV10 can choose the wrong magnetic order, or give one to a crystal that really has none."], "caution": "Some of these results are doubtful; see the notes after them.", "structure": {"cell": {"a": 17.86, "b": 5.863, "c": 12.027, "beta": 124.05}, "sites": [["Cs", "4i", 0.2687, 0, 0.6621], ["Cs", "4i", 0.4239, 0, 0.2343], ["Np", "2a", 0, 0, 0], ["Br", "2b", 0, 0.5, 0], ["Br", "4i", 0.0772, 0, 0.2804], ["Br", "4i", 0.172, 0, 0.0334], ["Br", "4i", 0.3608, 0, 0.4597]], "relaxed_in": "r²SCAN+rVV10", "starting_structure": "a calculated one from the Alexandria database"}, "values": {"refractive_index_at_long_wavelengths": 1.66, "electronic_permittivity": 2.76, "refractive_index_at_589_nm": 1.69, "refractive_index_at_589_nm_by_polarisation": {"at 47° from a": 1.68, "along b": 1.68, "at 13° from c": 1.7}, "birefringence_at_long_wavelengths": 0.02, "birefringence_at_589_nm": 0.025, "abbe_number": 35, "onset_of_direct_absorption_at_1_per_μm_eV": 3.75, "onset_above_band_gap_eV": 0.26, "onset_of_direct_absorption_at_10_per_μm_eV": 4.99, "direct_absorption_at_589_nm_per_μm": 0, "efficiency_of_an_ideal_solar_cell_0.5_μm_thick_by_direct_absorption_percent": 0.4}, "ground_state": {"method": "r²SCAN+rVV10", "program": "dft", "energy_above_hull_meV_per_atom": 66, "magnetic_order": "ferromagnetic", "kind_of_order_is_decided_in_this_method": false}, "notes_on_the_results": {"notes": ["Every transition is moved up by 1.76 eV, which makes the least direct gap 3.55 eV, as in HSE06. The band gap in HSE06 is 3.49 eV, and without phonons nothing is absorbed between the two.", "The transition across r²SCAN+rVV10's least direct gap, at the zone-boundary point k = (0.5, 0.5, 0), is forbidden or nearly so: its Kane energy 2|p|²/m is under 0.01 eV. No transition at that point up to 3.0 eV higher has a mean Kane energy of 1 eV.", "Some polarisation reaches 1 per μm at 3.62 eV, but from 3.82 to 4.09 eV none does, and only at 4.49 eV do they all. The first polarisation lies along b and the last at 57° from a, 90° apart. In between, the strongest absorption falls back to 0.23 per μm, at 4.03 eV.", "Up to 11 eV, the mean ε₂, smoothed by 0.1 eV, has peaks of 0.77 at 5.0 eV, 2.5 at 7.7 eV and 3.7 at 9.8 eV.", "A weaker band lies below the main absorption, and the onset at 1 per μm may be either's.", "The remaining notes are on the crystal's structure and ground state.", "The magnetic order is undecided, since the lowest states are too close to rank with confidence."]}, "run_times": {"this_property": ["HSE06 single point with band energies, 2 runs (12 atoms, 24 k-points, bands at 3 k-points, spin-polarised): 4.1 to 9.4 min each on 32 vCPUs (Intel Xeon).", "PBEsol+U single point, 3 runs (12 atoms, 9 k-points, spin-polarised): 11 to 72 s each on 4 vCPUs (Intel Xeon), summing to 2.1 min.", "PBEsol+U search for the lowest filling of the orbitals (12 atoms, 9 k-points, spin-polarised, light settings): 3.4 min on 4 vCPUs (Intel Xeon).", "r²SCAN+rVV10 single point with independent-particle optics, 2 runs (12 atoms, 120 k-points, spin-polarised): 2.7 min (1 k-point for the optics, 40 empty bands) and 9.0 min (98 empty bands, k·p interpolation between the k-points) on 16 vCPUs (Intel Xeon).", "Together these used 11 vCPU-hours."]}}